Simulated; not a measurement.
{"formula": "MnFe3(PO4)4", "space_group": "Pc", "property": "electric field gradients and quadrupole couplings", "method": {"name": "r²SCAN+U (U = 1.7 eV on Mn and 2.5 eV on Fe)", "program": "dft", "known_error": "In our tests on 74 crystals, none a known magnet or with a U, 83 quadrupole couplings lay typically 10% from the measured ones, but small ones can be far off, and in four salts with nearly degenerate d orbitals Fe's Mössbauer splittings were mostly 1.6 to 3 times too large."}, "notes": ["The gradients are for atoms at rest. Vzz is the tensor's principal value of largest size. A coupling is the size of eQVzz/h, for the isotope's tabulated quadrupole moment Q (Stone, IAEA, INDC(NDS)-0833, 2021). A site's number counts its element's sites in the structure's order.", "The gradients are those of the magnetic state, whose order, uneven filling of the orbitals or slight distortion can give a site a gradient or an asymmetry that the structure's symmetry forbids. Where it makes a site's atoms differ, the largest is given. An NQR line leaves out the hyperfine field of that order, which would split it.", "The remaining notes are on the crystal's structure and ground state.", "In our tests on oxides, the gap in r²SCAN with a U missed measured ones by 0.5 eV on average, and was about as often too wide as too narrow.", "r²SCAN+U can choose the wrong magnetic order, or give one to a crystal that really has none."], "caution": "Some of these results are doubtful; see the notes after them.", "values": {"sites": {"Mn": {"Vzz_1e21_V_per_m2": 3.11, "asymmetry": 0.54, "Vzz_axis": "towards a neighbouring O", "isotope": "55Mn", "quadrupole_coupling_size_MHz": 24.8, "highest_NQR_line_MHz": 7.08}, "Fe1": {"Vzz_1e21_V_per_m2": -7.42, "asymmetry": 0.7}, "Fe2": {"Vzz_1e21_V_per_m2": 7.08, "asymmetry": 0.94}, "Fe3": {"Vzz_1e21_V_per_m2": -8.57, "asymmetry": 0.61}, "P1": {"Vzz_1e21_V_per_m2": -1.68, "asymmetry": 0.76}, "P2": {"Vzz_1e21_V_per_m2": 2.24, "asymmetry": 0.95}, "P3": {"Vzz_1e21_V_per_m2": 1.38, "asymmetry": 0.88}, "P4": {"Vzz_1e21_V_per_m2": 1.66, "asymmetry": 0.46}, "O1": {"Vzz_1e21_V_per_m2": 9.2, "asymmetry": 0.27, "isotope": "17O", "quadrupole_coupling_size_MHz": 5.7, "highest_NQR_line_MHz": 1.68}, "O2": {"Vzz_1e21_V_per_m2": 10.2, "asymmetry": 0.52, "isotope": "17O", "quadrupole_coupling_size_MHz": 6.29, "highest_NQR_line_MHz": 1.8}, "O3": {"Vzz_1e21_V_per_m2": -8.21, "asymmetry": 0.88, "isotope": "17O", "quadrupole_coupling_size_MHz": 5.08, "highest_NQR_line_MHz": 1.37}, "O4": {"Vzz_1e21_V_per_m2": -8.19, "asymmetry": 0.82, "isotope": "17O", "quadrupole_coupling_size_MHz": 5.07, "highest_NQR_line_MHz": 1.38}, "O5": {"Vzz_1e21_V_per_m2": 9.63, "asymmetry": 0.17, "isotope": "17O", "quadrupole_coupling_size_MHz": 5.96, "highest_NQR_line_MHz": 1.78}, "O6": {"Vzz_1e21_V_per_m2": 9.54, "asymmetry": 0.14, "isotope": "17O", "quadrupole_coupling_size_MHz": 5.91, "highest_NQR_line_MHz": 1.76}, "O7": {"Vzz_1e21_V_per_m2": -8.01, "asymmetry": 0.9, "isotope": "17O", "quadrupole_coupling_size_MHz": 4.96, "highest_NQR_line_MHz": 1.33}, "O8": {"Vzz_1e21_V_per_m2": -8.1, "asymmetry": 0.83, "isotope": "17O", "quadrupole_coupling_size_MHz": 5.01, "highest_NQR_line_MHz": 1.36}, "O9": {"Vzz_1e21_V_per_m2": 9.35, "asymmetry": 0.24, "isotope": "17O", "quadrupole_coupling_size_MHz": 5.79, "highest_NQR_line_MHz": 1.72}, "O10": {"Vzz_1e21_V_per_m2": 9.37, "asymmetry": 0.29, "isotope": "17O", "quadrupole_coupling_size_MHz": 5.8, "highest_NQR_line_MHz": 1.71}, "O11": {"Vzz_1e21_V_per_m2": 8.21, "asymmetry": 0.81, "isotope": "17O", "quadrupole_coupling_size_MHz": 5.08, "highest_NQR_line_MHz": 1.39}, "O12": {"Vzz_1e21_V_per_m2": -7.95, "asymmetry": 0.92, "isotope": "17O", "quadrupole_coupling_size_MHz": 4.92, "highest_NQR_line_MHz": 1.32}, "O13": {"Vzz_1e21_V_per_m2": 9.66, "asymmetry": 0.16, "isotope": "17O", "quadrupole_coupling_size_MHz": 5.98, "highest_NQR_line_MHz": 1.79}, "O14": {"Vzz_1e21_V_per_m2": 10.3, "asymmetry": 0.34, "isotope": "17O", "quadrupole_coupling_size_MHz": 6.39, "highest_NQR_line_MHz": 1.88}, "O15": {"Vzz_1e21_V_per_m2": -8.47, "asymmetry": 1.0, "isotope": "17O", "quadrupole_coupling_size_MHz": 5.24, "highest_NQR_line_MHz": 1.39}, "O16": {"Vzz_1e21_V_per_m2": -7.96, "asymmetry": 0.94, "isotope": "17O", "quadrupole_coupling_size_MHz": 4.93, "highest_NQR_line_MHz": 1.32}}}, "structure": {"cell": {"a": 7.572, "b": 9.8, "c": 7.562, "beta": 101.16}, "sites": [["Mn", "2a", 0.0093, 0.0339, 0.009], ["Fe", "2a", 0.2013, 0.4759, 0.6955], ["Fe", "2a", 0.5038, 0.025, 0.492], ["Fe", "2a", 0.7018, 0.4752, 0.1974], ["P", "2a", 0.2745, 0.1525, 0.7664], ["P", "2a", 0.4248, 0.3447, 0.4199], ["P", "2a", 0.7751, 0.1556, 0.2721], ["P", "2a", 0.9261, 0.343, 0.921], ["O", "2a", 0.0813, 0.3671, 0.0766], ["O", "2a", 0.1159, 0.1265, 0.612], ["O", "2a", 0.249, 0.0811, 0.9437], ["O", "2a", 0.25, 0.4214, 0.4477], ["O", "2a", 0.3012, 0.3046, 0.7916], ["O", "2a", 0.3912, 0.1937, 0.39], ["O", "2a", 0.4499, 0.0795, 0.7377], ["O", "2a", 0.4537, 0.4193, 0.2441], ["O", "2a", 0.5805, 0.3696, 0.5749], ["O", "2a", 0.621, 0.1318, 0.1141], ["O", "2a", 0.7424, 0.0838, 0.4464], ["O", "2a", 0.7503, 0.4165, 0.9491], ["O", "2a", 0.8053, 0.3081, 0.3015], ["O", "2a", 0.8969, 0.19, 0.8908], ["O", "2a", 0.9512, 0.0832, 0.2437], ["O", "2a", 0.9539, 0.4168, 0.7449]], "relaxed_in": "r²SCAN+U (U = 1.7 eV on Mn and 2.5 eV on Fe)", "starting_structure": "a calculated one from the Materials Project"}, "ground_state": {"method": "r²SCAN+U", "program": "dft", "energy_above_hull_meV_per_atom": 7, "magnetic_order": "antiferromagnetic"}, "notes_on_the_results": {"notes": ["By Löwdin's projections, Mn's d orbitals hold 4.95 electrons, and dxy + dx²−y² − (dxz + dyz)/2 − dz² is +0.42, with z along the axis of Vzz. These counts move charge from anions to cations, so they compare only between sites with like neighbours, and to about 0.03 electron. A positive imbalance makes Vzz more positive, but uneven p orbitals, which aren't counted, often outweigh it.", "Where the asymmetry is near 1, Vzz's sign and axis say little.", "The remaining notes are on the crystal's structure and ground state.", "The electrons with a U may settle in several states, and this is the lowest that a search found in this cell."]}, "run_times": {"this_property": ["r²SCAN+U single point with electric field gradients (48 atoms, 72 k-points, spin-polarised): 5.7 min on 16 vCPUs (Intel Xeon).", "r²SCAN+U single point (48 atoms, 72 k-points, spin-polarised): 7.8 min on 16 vCPUs (Intel Xeon).", "Together these used 3.6 vCPU-hours."]}}